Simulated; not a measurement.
{"formula": "CaBiGa2O6", "space_group": "R3", "property": "relaxed structure and formation energy", "method": {"name": "r²SCAN", "program": "dft", "known_error": "On oxides and halides in our tests, it missed measured formation enthalpies by 0.07 eV per atom and volumes by 1% on average. Its competing phases and elements may have used any of our builds. Put on one zero, their energies agreed within 0.13 meV per atom in nine of ten, but about one magnetic run in fifty ended in another state."}, "notes": ["A learned potential took the relaxation's first steps, and DFT finished it. No distortion of lower symmetry was looked for, except any that an order of spins or orbitals brings, so the crystal may be unstable against one.", "The values with spin–orbit coupling rest on a further run, with no atom moved and the spins started along c. All the others leave it out. In our tests on four compounds of Pb, formation energies lay 0.12 eV per atom below measured enthalpies on average without the coupling, and 0.03 below with it.", "The hull is built from a list of measured and predicted phases of these elements, in the same method. Most of those were relaxed by a learned potential and then loosely by DFT, which in a few left the potential's cell as it was.", "Without spin–orbit coupling, which lowers free atoms of Tl, Pb, Bi and Po, the cohesive energy is too high.", "A label such as Ga1 counts that element's sites, in the structure's order.", "Our list of phases has no other structure of this formula, so none was compared.", "Its gap is called direct or indirect in the zone of the magnetic cell, which is twice as large as the crystal's primitive cell and folds its bands.", "r²SCAN can choose the wrong magnetic order, or give one to a crystal that really has none."], "caution": "Some of these results are doubtful; see the notes after them.", "values": {"formation_energy_eV_per_atom": -1.986, "energy_above_hull_meV_per_atom": 77, "cohesive_energy_eV_per_atom": 4.69, "band_gap_eV": 0.34, "gap_is_direct": false, "least_direct_gap_eV": 0.66, "density_g_per_cm3": 6.96, "volume_Å3_per_atom": 11.56, "magnetic_order": "antiferromagnetic", "kind_of_order_is_decided_in_this_method": true, "net_moment_μB_per_formula_unit": 0.0, "formation_energy_with_spin_orbit_eV_per_atom": -1.939, "band_gap_with_spin_orbit_eV": 0.33, "dimensions_of_bonding": 3, "is_polar": true, "nearest_neighbours_Å": {"Ga–O": 1.94, "Bi–O": 2.25, "Ca–O": 2.31}, "neighbours": {"Ca": "12 O (6 at 2.31 to 2.49 and 6 at 3.14 to 3.19 Å)", "Bi": "6 O (3 at 2.25 and 3 at 2.27 Å)", "Ga1": "6 O (3 at 1.95 and 3 at 2.05 Å) [GaO₆ octahedron, angles 81 to 97°]", "Ga2": "6 O (3 at 1.94 and 3 at 2.07 Å) [GaO₆ octahedron, angles 85 to 100°]", "O1": "2 Ga at 1.95 and 2.07 Å, 1 Bi at 2.27 Å and 2 Ca at 2.49 and 3.14 Å", "O2": "2 Ga at 1.94 and 2.05 Å, 1 Bi at 2.25 Å and 1 Ca at 2.31 Å"}, "shortest_distances_of_other_pairs_Å": {"Bi–Ga": 3.0, "Ca–Ga": 3.19, "Ca–Bi": 3.77, "Ga–Ga": 3.86}, "lowest_mixture_of_other_formulas": [{"formula": "Bi2Ga4O9", "space_group": "Pbam", "share_of_atoms": 0.375, "formation_energy_eV_per_atom": -1.841, "structure_is_from": "the Materials Project"}, {"formula": "CaGa2O4", "space_group": "Pna2_1", "share_of_atoms": 0.35, "formation_energy_eV_per_atom": -2.459, "structure_is_from": "the Materials Project"}, {"formula": "Ca2Bi2O7", "space_group": "Imma", "share_of_atoms": 0.275, "formation_energy_eV_per_atom": -1.86, "structure_is_by_analogy": true}], "energy_above_that_mixture_meV_per_atom": 77}, "structure": {"cell": {"a": 5.423, "c": 13.622}, "sites": [["Ca", "3a", 0, 0, 0], ["Bi", "3a", 0, 0, 0.4869], ["Ga", "3a", 0, 0, 0.2669], ["Ga", "3a", 0, 0, 0.7661], ["O", "9b", 0.0076, 0.4095, 0.5276], ["O", "9b", 0.019, 0.5914, 0.0328]], "relaxed_in": "r²SCAN", "before_relaxation": {"source": "a calculated one from the Alexandria database", "space_group": "R3", "cell": {"a": 5.493, "c": 13.892}, "sites": [["Ca", "3a", 0, 0, 0], ["Bi", "3a", 0, 0, 0.4881], ["Ga", "3a", 0, 0, 0.2689], ["Ga", "3a", 0, 0, 0.7684], ["O", "9b", 0.0094, 0.4076, 0.5318], ["O", "9b", 0.0188, 0.5952, 0.0361]]}}, "notes_on_the_results": {"notes": ["Through its 12 O, Ca shares faces with 3 Bi and 8 Ga, and corners with 12 Ca and 3 Bi. Through its 6 O, Bi shares faces with 3 Ca and 1 Ga, edges with 3 Ga, and corners with 3 Ca and 3 Ga. Through its 6 O, Ga1 shares faces with 4 Ca and 1 Bi, and corners with 3 Bi and 6 Ga (Ga–O–Ga 149 to 151°). Through its 6 O, Ga2 shares faces with 4 Ca, edges with 3 Bi, and corners with 6 Ga (Ga–O–Ga 149 to 151°).", "The formation energy is relative to fcc Ca, rhombohedral Bi, α-Ga and O₂ molecules.", "Spin–orbit coupling changes the gap by at most a third, and on average narrows the direct gaps by under a third of the least one, so the bands are taken not to be inverted by it.", "In r²SCAN, a gap as narrow as this crystal's is often half the real one, or less.", "By the formula's charges, its Bi has a partly filled s shell, so in the real crystal those ions may split into two valences, and have no moments. In our tests the lowest forms of BaBiO₃, SrBiO₃ and BiO₂ had two Bi sites and no moments."]}, "run_times": {"relaxation_and_ground_state": ["The learned potential PET-MAD, first guess at the structure, which DFT may not use (10 atoms): 14 s on 4 vCPUs (AMD EPYC).", "r²SCAN single point, 4 runs (10 atoms): from 8 s (162 k-points, light settings) to 15 s (6×6×6 k-mesh, spin-polarised, light settings) on 4 vCPUs, summing to 46 s.", "r²SCAN single point, 8 runs (spin-polarised): from 7 s (10 atoms, 162 k-points, light settings) to 49 s (20 atoms, 500 k-points) on 16 vCPUs, summing to 2.9 min.", "r²SCAN relaxation (10 atoms, 7×7×7 k-mesh, spin-polarised, 6 steps): 12 s on 16 vCPUs (AMD EPYC).", "r²SCAN single point with band energies, 4 runs (20 atoms, spin-polarised): from 11 s (64 k-points, bands at 11 k-points) to 46 s (500 k-points, bands at 98 k-points) on 16 vCPUs, summing to 1.9 min.", "r²SCAN+SOC single point with band energies, 2 runs (20 atoms, 64 k-points): 18 s (bands at 11 k-points) and 21 s (with a search for the band edges over many further k-points) on 16 vCPUs (AMD EPYC).", "Together these used 94 vCPU-minutes."]}}